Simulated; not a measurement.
{"formula": "TiRh4Al3", "space_group": "P4/mmm", "property": "plasma frequency and Fermi velocity", "method": {"name": "r²SCAN", "program": "The DFT code and BoltzTraP2 26.3.1", "known_error": "In our tests on 28 metals, its plasma frequencies missed the measured ones by 13% in the median and were mostly too high, most of all in the magnets Fe and FeSn, at 1.7 and 2.6 times the measured."}, "notes": ["BoltzTraP2 interpolated the bands from 432 irreducible k-points. The sums over the Fermi surface are at 300 K, without spin–orbit coupling. The plasma frequency is Drude's, unscreened. All electrons are taken to have one mean free path λ, which isn't calculated. Correlations that make electrons heavier are left out."], "values": {"plasma_frequency_eV": 4.01, "rms_fermi_velocity_1e5_m_per_s": 4.02, "resistivity_times_mean_free_path_1e-16_ohm_m2": 14.0}, "structure": {"cell": {"a": 4.254, "c": 6.018}, "sites": [["Ti", "1a", 0, 0, 0], ["Rh", "4i", 0, 0.5, 0.2531], ["Al", "1b", 0, 0, 0.5], ["Al", "1c", 0.5, 0.5, 0], ["Al", "1d", 0.5, 0.5, 0.5]], "relaxed_in": "r²SCAN", "starting_structure": "a calculated one from the Alexandria database"}, "ground_state": {"method": "r²SCAN", "program": "dft", "energy_above_hull_meV_per_atom": 11, "magnetic_order": "none"}, "notes_on_the_results": {"notes": ["On their own k-mesh, these sums have 0.52 states per eV and atom at the Fermi level.", "The resistivity times λ is 13.3 × 10⁻¹⁶ Ω m² in the ab plane and 15.6 along c, with a harmonic mean of 14.0."]}, "run_times": {"this_property": ["r²SCAN single point with band energies, 2 runs (8 atoms, 392 k-points): 10 s (bands at 75 k-points) and 12 s (bands at 189 k-points) on 4 vCPUs (AMD EPYC).", "r²SCAN single point with band energies, 3 runs (8 atoms, 392 k-points): from 6 s to 9 s (both of those: bands at 320 k-points) on 16 vCPUs (AMD EPYC), summing to 23 s.", "BoltzTraP2, band interpolation and Boltzmann transport, 3 runs (8 atoms, 6 bands): from 5 s (75 irreducible k-points) to 7 s (432 irreducible k-points) on 4 vCPUs (Intel Xeon), summing to 17 s.", "Together these used 8.7 vCPU-minutes."]}}